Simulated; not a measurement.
{"title": "Selective deposition: binding and first reactions of RuO₄ [ruthenium tetroxide] on bare Cu(111)", "notation": "A star marks what is bound to the surface.", "series": [{"series": "Selective deposition: RuO₄ [ruthenium tetroxide] on each surface", "what_changes": "the surface"}, {"series": "Selective deposition: each precursor on bare Cu(111)", "what_changes": "the precursor"}], "method": {"slab": "The slab was cut from the bulk crystal, with 4 atomic layers. The lowest 2 are held at the bulk's places. For this record DFT relaxed all but the 32 held atoms of the slab's 64 (Cu₆₄), in a periodic cell of 10.07 by 10.07 Å at 120° (0.88 nm²) that is 22.5 Å high.", "dft": "Plane-wave PAW DFT, with a cutoff of 540 eV (around which the plane waves fade out), a 4×4 mesh of k-points shifted from Γ by 0.5 and 0.5 of a step, Gaussian smearing of 0.2 eV and a dipole correction. Each gas is one molecule in a box, at the same cutoff. Structures were converged on r²SCAN+rVV10's own forces, to 0.03 eV/Å unless a doubt says otherwise, by our optimiser, in which a learned potential only chooses the next point. Each energy is then a single point with a search for lower electronic states, magnetic ones included. The values in optB88-vdW, rev-vdW-DF2 and RPBE are such single points on r²SCAN+rVV10's structures, and not those methods' own minima or saddles. RPBE has no dispersion term, so can put a state that dispersion binds, as it does a large adsorbed molecule, far too high. The values on a finer k-mesh are single points on the same structures.", "search_for_poses": "Poses of the whole molecule were proposed by the learned potential PET-MAD-S 1.6.0 and another learned potential, from 208 starts and by brief heating. DFT relaxed 6 of the lowest. The bound state is the lowest that stayed whole, of those and of the reactions' own starts, and a lower one may exist.", "search_for_reactions": "The sorts of reaction were chosen by rule, from the molecule's groups and the face's sites. Each was searched with the potential PET-MAD (PET-MAD-S 1.6, learned from r²SCAN without spin), with D3(BJ) added, from many docked starts at a few sites of each kind and from the lowest poses, by climbing from half-made bonds and by driving them. DFT followed the likeliest paths of the likeliest sorts, going by their tops and by how firmly their products are held. A product is its own path's, and a lower one may lie at another site. A saddle has a negative curvature in DFT, and was followed down on both sides. No barrier was searched for between the gas, the bound state and a path's own start. A lower path, or another reaction altogether, may exist.", "warnings": "The optimiser's points go through the program's interface for dynamics, which can warn of a trajectory's energy whenever the search jumps to an unrelated structure. A real change of electronic state at a given structure shows against its single point, and is then listed as a doubt.", "states": "All of these are r²SCAN+rVV10's, unless a key names another method. An atom's number is its place in the cell, and a bonded neighbour is any atom within about 1.3 times the sum of the covalent radii, which at a saddle can be a mere contact. Energies count from the surface before the step, with any arriving gas far away. An imaginary wavenumber is from DFT's curvature along a direction that the optimiser's model gave, so its size is a lower limit. Atoms' moments are Hirshfeld's. Where a molecule has no bound empty level, its LUMO is a state of its box. A d band's centre is taken from 10 eV below the Fermi level to 5 eV above. The dipole is the whole cell's, and is positive where its positive end is on top. Lists of vibrations hold the other atoms still, and so can give a smaller imaginary one. Positions are those of the molecule and the atoms that hold it, with the vacuum along +z."}, "known_errors": ["This method's transition states missed our check against measurements: r²SCAN+rVV10 put 18 of 19, mostly of small molecules on silicon and metals, lower against the gas than experiments do, and was off by 0.38 eV on average (76% of their mean size, or 3.7 decades in a rate at 250 °C), and rev-vdW-DF2 by 0.30 eV (59%). A second check judged r²SCAN+rVV10's mean errors by pass marks that we fixed beforehand. Its measurements are mostly of small molecules, and its desorptions mostly of weakly bound ones, near 200 K. The 55 free-energy barriers to desorption from metals were 22% off, mostly too high, which passes, but is no better than guessing one value for all (rev-vdW-DF2 was 30% off, mostly too low, and misses). Without Au and Ag r²SCAN+rVV10's error is 32%, which would miss. The 31 on bare oxides and graphite were 18% off, which passes (rev-vdW-DF2 was 29% off, and misses). The 20 prefactors of desorption were 1.5 decades off, mostly too high, which only just passes, but is no better than guessing one value for all. The 16 free-energy barriers to a first reaction on metals were 26% off, mostly too low, which misses (rev-vdW-DF2 was 26% off, mostly too low, and misses). The 14 free-energy barriers to a layer's decomposition on metals were 51% off, mostly too high, which misses, and is no better than guessing one value for all (rev-vdW-DF2 was 50% off, and misses). The worst was four times too high, in a perfect layer that left its fragments no free site, and 3 more layers gave no value. The 10 chances that a precursor reacts at a collision were 4.2 decades off, too high in 8, which misses, and is no better than guessing one value for all (rev-vdW-DF2 was 4.0 decades off, too high in 8, and misses). About half of those references are our estimates from the dose that saturates a face, whereas the calculation is for its best site. The 12 chances that H₂ or CH₄ reacts at a collision with a metal were 1.6 decades off, too high in 12, which passes (rev-vdW-DF2 was 1.0 decades off, too high in 10, and passes). The 43 full layers' densities were 27% off, which misses. On metals the outcome was right for 42 of 43 molecules that react on heating, and 18 of 27 that leave whole, which misses. Another 5 of its slowest cases hadn't ended. No rate was checked for a precursor of Mo, Ru or Hf, on a native oxide, or for any precursor on a layer.", "In r²SCAN+rVV10, 39 bound states moved by 0.02 eV on average (1% of the binding), and by 0.2 eV at most. The tops of 34 fastest reactions moved by 0.11 eV (11% of the barrier): four were lower by 0.1 to 0.5 eV, and three were higher, the worst by 0.8 and 1.2 eV. Once a slower reaction's top fell by 0.5 eV, which made it the fastest. Both searches share their potentials and their rules for sites, so they can miss the same path.", "Outside the rates, energies are electronic ones, extrapolated to no smearing, with no zero-point, thermal or entropy terms and no spin–orbit coupling. They hold for this slab and coverage, and the slab's size wasn't varied for this case.", "The face is one ideal slab, without steps, defects or impurities other than any that its description names, and it carries one such molecule in each cell.", "These are calculated steps on ideal slabs, and no forecast of whether or where a film grows, even where the methods agree. A rule that we built on such steps called 22 of 50 published cases of selective deposition rightly (44%), where always saying “no selectivity” gets 25."], "binding": {"value": {"quantity": "adsorption energy, which is negative where it binds. With its sign turned it's the barrier to desorption, if none lies in the way of adsorption", "eV": {"r²SCAN+rVV10": -3.62, "optB88-vdW": -2.7, "rev-vdW-DF2": -2.58, "RPBE": -0.97, "r²SCAN+rVV10 on a finer k-mesh": -3.59}, "agreement": "The slab's 3 methods with dispersion agree on the sign, and span 1.04 eV, or 29% of r²SCAN+rVV10's value. RPBE, without dispersion, has the same sign as r²SCAN+rVV10."}, "relaxed_poses_above_the_lowest_in_r²SCAN+rVV10_eV": "0.00, 0.13, 0.55, 0.60, 0.68, 0.73. These are the relaxations' own energies, before any search for a lower magnetic state.", "held_by": "9 bonds between its O and the face's Cu and 1 bond between its Ru and the face's Cu", "shortest_distances_Å": {"its O to the face's Cu": 1.97, "its Ru to the face's Cu": 2.66}, "its_most_stretched_bond": "Ru–O, by 14%", "states": {"the surface alone": {"bonded_neighbours_Å": {"Cu50": "9 Cu at 2.50 to 2.52", "Cu61": "9 Cu at 2.50 to 2.52"}, "bader_charges_e": {"Cu50": -0.03, "Cu61": -0.03}, "work_function_eV": 4.93, "d_band_centres_from_the_fermi_level_eV": {"Cu50": -2.64, "Cu61": -2.64}, "dipole_e_Å": 0.0}, "the free molecule": {"bonded_neighbours_Å": {"Ru65": "O69 1.68, O66 1.68, O68 1.68, O67 1.68", "O66": "Ru65 1.68", "O67": "Ru65 1.68"}, "bader_charges_e": {"Ru65": 2.42, "O66": -0.61, "O67": -0.61}, "homo_lumo_gap_eV": {"r²SCAN+rVV10": 3.5}}, "the bound molecule": {"bonded_neighbours_Å": {"Cu50": "O66 1.97, 9 Cu at 2.45 to 2.62", "Cu61": "O67 1.97, 9 Cu at 2.45 to 2.62", "Ru65": "O69 1.66, O67 1.92, O66 1.92, O68 1.92, Cu49 2.66", "O66": "Ru65 1.92, Cu50 1.97, Cu54 1.97, Cu49 2.21", "O67": "Ru65 1.92, Cu61 1.97, Cu64 1.97, Cu49 2.21"}, "bader_charges_e": {"Cu50": 0.22, "Cu61": 0.22, "Ru65": 1.8, "O66": -1.02, "O67": -1.02, "sum over the atoms from the gas": -1.94}, "work_function_eV": 5.48, "dipole_e_Å": -0.26}}, "vibrations": {"method": "r²SCAN+rVV10, harmonic, with imaginary wavenumbers written as negative", "moving_atoms": "O4Ru", "zero_point_energy_less_the_reactants_eV": -0.03, "wavenumbers_per_cm": [983, 574, 573, 571, 347, 346, 329, 297, 296, 287, 193, 156, 155, 81, 80]}, "positions_Å": "Cu49 0.00 5.82 11.98; Cu50 -1.31 8.05 12.21; Cu52 1.27 3.57 12.21; Cu53 2.58 5.83 12.21; Cu54 1.30 8.05 12.21; Cu61 -2.59 5.83 12.21; Cu64 -1.28 3.57 12.21; Ru65 -0.01 5.82 14.63; O66 -0.01 7.39 13.53; O67 -1.36 5.03 13.53; O68 1.35 5.04 13.52; O69 -0.01 5.82 16.29"}, "reactions": [{"sort": "scission of its Ru–O bond", "equation": "RuO₄ → RuO₃* + O*", "reacting_bonds": {"where_the_path's_search_began": "over one Cu atom", "bonds_to_break": ["Ru65–O67"], "pairs_that_the_search_drew_together": ["Ru65–Cu54", "O67–Cu54"]}, "outcome": "One saddle was found on the path. The product has a lower form, which a learned potential found and DFT relaxed, and the way to it wasn't calculated. The reaction energy is that form's.", "doubts": ["Some of these results are doubtful; see the notes after them."], "values": [{"quantity": "barrier, from the bound molecule to the highest saddle", "eV": {"r²SCAN+rVV10": 0.81, "optB88-vdW": 0.8, "rev-vdW-DF2": 0.79, "RPBE": 0.74, "r²SCAN+rVV10 on a finer k-mesh": 0.83}, "agreement": "The slab's 3 methods with dispersion span 0.02 eV, or 2% of r²SCAN+rVV10's value."}, {"quantity": "energy of the highest saddle, from the reactants apart", "eV": {"r²SCAN+rVV10": -2.81, "optB88-vdW": -1.9, "rev-vdW-DF2": -1.79, "RPBE": -0.23, "r²SCAN+rVV10 on a finer k-mesh": -2.76}, "agreement": "The slab's 3 methods with dispersion agree on the sign, and span 1.02 eV, or 36% of r²SCAN+rVV10's value. RPBE, without dispersion, has the same sign as r²SCAN+rVV10."}, {"quantity": "reaction energy with all the products on the surface, from the reactants apart", "eV": {"r²SCAN+rVV10": -3.31, "optB88-vdW": -2.28, "rev-vdW-DF2": -2.19, "RPBE": -0.63, "r²SCAN+rVV10 on a finer k-mesh": -3.26}, "agreement": "The slab's 3 methods with dispersion agree on the sign, and span 1.12 eV, or 34% of r²SCAN+rVV10's value. RPBE, without dispersion, has the same sign as r²SCAN+rVV10."}], "notes": ["In rev-vdW-DF2 the atoms' moments differ much from r²SCAN+rVV10's in the path's start."], "states": [{"state": "the path's start", "is": "a minimum", "energy_eV": -2.92, "lengths_Å": {"Ru65–O67": 2.16, "Ru65–Cu54": 2.53, "O67–Cu54": 1.95}, "bonded_neighbours_Å": {"Cu54": "O67 1.95, 9 Cu at 2.43 to 2.73, Ru65 2.53", "Ru65": "O68 1.68, O69 1.89, O66 1.97, O67 2.16, Cu54 2.53, Cu53 2.61, Cu58 2.87", "O67": "Cu50 1.92, Cu54 1.95, Cu49 1.98, Ru65 2.16"}, "bader_charges_e": {"Cu54": 0.18, "Ru65": 1.57, "O67": -1.03, "sum over the atoms from the gas": -2.11}, "moments_muB": {"cell": 1.57, "Cu54": 0.02, "Ru65": 1.01, "O67": 0.07}, "work_function_eV": 5.61, "dipole_e_Å": -0.32, "other_bonds_since_the_reactants": "Cu49–O66, Cu49–O67, Cu50–O67, Cu52–O66, Cu53–Ru65, Cu53–O66, Cu57–O69, Cu58–Ru65 and 1 more formed"}, {"state": "the saddle", "is": "a saddle", "energy_eV": -2.81, "lengths_Å": {"Ru65–O67": 2.71, "Ru65–Cu54": 2.62, "O67–Cu54": 1.91}, "imaginary_wavenumber_per_cm": 47, "bonded_neighbours_Å": {"Cu54": "O67 1.91, 9 Cu at 2.48 to 2.68, Ru65 2.62", "Ru65": "O68 1.66, O69 1.87, O66 1.90, Cu53 2.58, Cu54 2.62, Cu58 2.71", "O67": "Cu50 1.86, Cu49 1.90, Cu54 1.91"}, "bader_charges_e": {"Cu54": 0.26, "Ru65": 1.47, "O67": -1.01, "sum over the atoms from the gas": -2.12}, "moments_muB": {"cell": 0.92, "Cu54": 0.02, "Ru65": 0.56, "O67": 0.02}, "work_function_eV": 5.58, "dipole_e_Å": -0.31, "other_bonds_since_the_reactants": "Cu49–O67, Cu50–O67, Cu52–O66, Cu53–Ru65, Cu53–O66, Cu57–O69, Cu58–Ru65 and Cu58–O69 formed"}, {"state": "the path's end", "is": "a minimum", "energy_eV": -3.1, "lengths_Å": {"Ru65–O67": 3.44, "Ru65–Cu54": 2.92, "O67–Cu54": 1.88}, "bonded_neighbours_Å": {"Cu54": "O67 1.88, 9 Cu at 2.43 to 2.68, Ru65 2.92", "Ru65": "O68 1.66, O66 1.76, O69 1.95, Cu58 2.51, Cu53 2.74, Cu54 2.92", "O67": "Cu50 1.85, Cu49 1.87, Cu54 1.88"}, "bader_charges_e": {"Cu54": 0.31, "Ru65": 1.47, "O67": -1.0, "sum over the atoms from the gas": -2.06}, "work_function_eV": 5.48, "dipole_e_Å": -0.26, "other_bonds_since_the_reactants": "Cu49–O67, Cu50–O67, Cu53–Ru65, Cu53–O66, Cu57–O69, Cu58–Ru65, Cu58–O69 and Cu62–O69 formed"}, {"state": "the settled product", "bonded_neighbours_Å": {"Cu54": "O67 1.87, 9 Cu at 2.46 to 2.65", "Ru65": "O68 1.66, O69 1.89, O66 1.91, Cu58 2.51, Cu57 2.58, Cu62 2.84", "O67": "Cu50 1.86, Cu49 1.87, Cu54 1.87"}, "bader_charges_e": {"Cu54": 0.28, "Ru65": 1.37, "O67": -0.99}, "moments_muB": {"cell": 0.81, "Cu54": 0.0, "Ru65": 0.5, "O67": 0.0}, "work_function_eV": 5.62, "dipole_e_Å": -0.32}], "vibrations_at_its_top": {"method": "r²SCAN+rVV10, harmonic, with imaginary wavenumbers written as negative", "moving_atoms": "O4Ru", "zero_point_energy_less_the_reactants_eV": -0.06, "wavenumbers_per_cm": [888, 578, 502, 452, 405, 365, 353, 306, 243, 177, 156, 131, 115, 73, -13]}, "positions_Å": {"the saddle": "Cu49 -0.08 5.74 12.23; Cu50 -1.35 8.06 12.22; Cu52 1.26 3.62 12.27; Cu53 2.52 5.77 11.92; Cu54 1.28 8.05 12.25; Cu57 5.05 5.80 12.24; Cu58 3.78 8.03 12.26; Ru65 2.42 6.84 14.27; O66 1.80 5.17 13.61; O67 -0.08 7.29 13.34; O68 1.92 7.82 15.51; O69 4.22 6.77 13.75", "the settled product": "Cu49 -0.01 5.74 12.21; Cu50 -1.32 8.07 12.20; Cu53 2.51 5.83 12.19; Cu54 1.30 8.05 12.22; Cu56 3.77 3.61 12.25; Cu57 5.08 5.72 11.96; Cu58 3.76 8.06 12.12; Cu61 7.53 5.78 12.25; Cu62 6.26 8.04 12.23; Ru65 4.55 6.89 14.19; O66 3.83 5.24 13.56; O67 -0.04 7.27 13.28; O68 4.01 7.81 15.47; O69 6.35 6.65 13.64"}, "notes_on_the_results": {"doubts": ["At the path's start Ru65–O67 parted already. No saddle was located for that, and one may lie higher."]}}], "rates": {"about": "Rates are by transition-state theory, from each named method's energies on r²SCAN+rVV10's structures, with a value for each temperature. The spread is the range of the methods' logarithms. rev-vdW-DF2 and optB88-vdW are close kin, so their agreement shows little. Gases are ideal, with their translation, rigid rotation, symmetry number and spin. Calculated vibrations are r²SCAN+rVV10's harmonic ones, of the whole molecule and of the surface's light atoms that it engages. A small imaginary one counts as real, and any under 50 cm⁻¹ is raised to that. Every site is taken to cover 0.2 nm², to match the calculated one, to ignore its neighbours and to trap each molecule that strikes it while it's empty. Desorption follows from that by detailed balance. “At once” marks a constant over kT/h, about 10¹³ s⁻¹, where this theory fails and no spread is given. A reaction's rate is how fast an unreacted site is converted for good, if that were its only reaction. A product can fall back until its by-product leaves, or until a further step uses it up, which is assumed to take a second. Only the time that a site spends unreacted is counted, so a rate can exceed that step's. The rate includes the wait for a molecule, so it can't exceed the collisions, and methods that all reach that limit may still differ on the barrier. Tunnelling, other conformers and a weakly bound molecule's free gliding are left out, so the spread isn't the whole error. These are single steps on an ideal face, and not rates of growth.", "celsius": [150, 250, 350, 450], "gas_pressure_Pa": 10, "log10_collisions_with_a_site_per_second": [4.3, 4.3, 4.2, 4.2], "the_whole_molecule": {"vibrations": "calculated", "entropy_of_adsorption_J_per_mol_K_at_250_C_and_1_bar": -169, "desorption": {"log10_prefactor_per_second_at_250_C": 16.9, "arrhenius_activation_energy_eV_at_250_C": {"r²SCAN+rVV10": 3.55, "rev-vdW-DF2": 2.51, "optB88-vdW": 2.63}, "log10_rate_constant_per_second": {"r²SCAN+rVV10": [-25.5, -17.4, -11.9, -8.0], "rev-vdW-DF2": [-13.1, -7.3, -3.5, -0.7], "optB88-vdW": [-14.5, -8.4, -4.4, -1.5], "spread": [12.4, 10.1, 8.4, 7.3]}}, "log10_share_of_sites_taken_if_it_did_not_react": {"r²SCAN+rVV10": [0.0, 0.0, 0.0, 0.0], "rev-vdW-DF2": [0.0, 0.0, 0.0, 0.0], "optB88-vdW": [0.0, 0.0, 0.0, 0.0], "spread": [0.0, 0.0, 0.0, 0.0]}}, "reactions": [{"equation": "RuO₄ → RuO₃* + O*", "note": "By r²SCAN+rVV10 at 150 °C its product mostly falls back, so its rate rests on the assumed further step, and would be higher if that is quicker, as when its parts move apart on the metal or one of them desorbs.", "vibrations": "calculated", "over_its_transition_state_from_the_bound_molecule": {"log10_prefactor_per_second_at_250_C": 13.0, "arrhenius_activation_energy_eV_at_250_C": {"r²SCAN+rVV10": 0.8, "rev-vdW-DF2": 0.78, "optB88-vdW": 0.79}, "log10_rate_constant_per_second": {"r²SCAN+rVV10": [3.5, 5.3, 6.5, 7.4], "rev-vdW-DF2": [3.8, 5.6, 6.8, 7.6], "optB88-vdW": [3.6, 5.4, 6.7, 7.5], "spread": [0.3, 0.3, 0.3, 0.2]}}, "log10_reverse_rate_constant_per_second": {"r²SCAN+rVV10": [6.5, 7.7, 8.4, 9.0], "rev-vdW-DF2": [7.7, 8.6, 9.2, 9.7], "optB88-vdW": [7.9, 8.8, 9.3, 9.8], "spread": [1.4, 1.1, 0.9, 0.8]}, "log10_rate_of_first_reaching_its_product_per_site_per_second": {"r²SCAN+rVV10": [3.4, 4.2, 4.2, 4.2], "rev-vdW-DF2": [3.7, 4.2, 4.2, 4.2], "optB88-vdW": [3.6, 4.2, 4.2, 4.2], "spread": [0.3, 0.0, 0.0, 0.0]}, "log10_rate_per_site_per_second": {"r²SCAN+rVV10": [-3.0, -2.3, -1.9, -1.5], "rev-vdW-DF2": [-3.9, -3.1, -2.5, -2.1], "optB88-vdW": [-4.2, -3.3, -2.7, -2.2], "spread": [1.2, 1.0, 0.8, 0.7]}}]}, "run_times": ["placing of the adsorbate's starts, by geometry alone: 2 s on 4 vCPUs (AMD EPYC).", "relaxations with a learned potential, and not DFT, 2 runs (69 atoms): 1 to 20 s each on one shared H100.", "anneals by molecular dynamics, and relaxations with a learned potential, and not DFT, 2 runs (69 atoms): 35 to 54 s each on one shared H100.", "search for poses with the learned potential PET-MAD-S 1.6.0 and D3 (69 atoms): 989 s on 16 vCPUs (AMD EPYC).", "r²SCAN+rVV10 relaxation, with the learned potential PET-MAD choosing the steps, 8 runs (64 to 69 atoms): 101 to 488 s each on 16 vCPUs (AMD EPYC).", "r²SCAN+rVV10 single point, with a search for lower electronic states, 6 runs (64 to 69 atoms): 477 to 1,530 s each on 16 vCPUs (AMD EPYC).", "r²SCAN+rVV10 relaxation of a molecule in the DFT code, with the learned potential PET-MAD choosing the steps (5 atoms): 27 s on 8 vCPUs (AMD EPYC).", "r²SCAN+rVV10 single point of a molecule in the DFT code, with a search for lower electronic states, 2 runs (5 atoms): 30 to 35 s each on 8 vCPUs (AMD EPYC).", "search for the step's paths with the learned potential PET-MAD and D3(BJ) (69 atoms): 3,227 s on 16 vCPUs (AMD EPYC).", "r²SCAN+rVV10 search for saddles and their ends in the DFT code, with the learned potential PET-MAD choosing the steps (69 atoms): 6,506 s on 16 vCPUs (AMD EPYC).", "r²SCAN+rVV10 search for saddles and their ends in the DFT code, with the learned potential PET-MAD choosing the steps (69 atoms): 10,039 s on 32 vCPUs (AMD EPYC).", "r²SCAN+rVV10 single point, with a search for lower electronic states, 6 runs (64 to 69 atoms): 371 to 733 s each on 32 vCPUs (AMD EPYC).", "r²SCAN+rVV10 relaxation, with the learned potential PET-MAD choosing the steps (69 atoms): 515 s on 32 vCPUs (AMD EPYC).", "rev-vdW-DF2 single point, with a search for lower electronic states (69 atoms): 363 s on 32 vCPUs (AMD EPYC).", "optB88-vdW single point, with a search for lower electronic states (69 atoms): 734 s on 32 vCPUs (Intel Xeon).", "RPBE single point, with a search for lower electronic states (69 atoms): 522 s on 32 vCPUs (Intel Xeon).", "r²SCAN+rVV10 single point, with a search for lower electronic states (69 atoms): 733 s on 60 vCPUs (Intel Xeon).", "rev-vdW-DF2 single point of a molecule in the DFT code, with a search for lower electronic states (5 atoms): 14 s on 8 vCPUs (AMD EPYC).", "optB88-vdW single point of a molecule in the DFT code, with a search for lower electronic states (5 atoms): 13 s on 8 vCPUs (AMD EPYC).", "RPBE single point of a molecule in the DFT code, with a search for lower electronic states (5 atoms): 11 s on 8 vCPUs (AMD EPYC).", "rev-vdW-DF2 single point, with a search for lower electronic states, 2 runs (64 to 69 atoms): 199 to 423 s each on 16 vCPUs (AMD EPYC).", "optB88-vdW single point, with a search for lower electronic states, 2 runs (64 to 69 atoms): 205 to 612 s each on 16 vCPUs (AMD EPYC).", "RPBE single point, with a search for lower electronic states, 2 runs (64 to 69 atoms): 219 to 522 s each on 16 vCPUs (AMD EPYC).", "rev-vdW-DF2 single points on 3 structures in the DFT code, with a search for lower electronic states (69 atoms): 1,216 s on 32 vCPUs (AMD EPYC).", "optB88-vdW single points on 3 structures in the DFT code, with a search for lower electronic states (69 atoms): 809 s on 32 vCPUs (AMD EPYC).", "RPBE single points on 3 structures in the DFT code, with a search for lower electronic states (69 atoms): 995 s on 32 vCPUs (AMD EPYC).", "r²SCAN+rVV10 single points on 3 structures in the DFT code, with a search for lower electronic states (69 atoms): 2,562 s on 60 vCPUs (Intel Xeon).", "r²SCAN+rVV10 force constants by finite differences in the DFT code (69 atoms): 2,151 s on 16 vCPUs (AMD EPYC).", "r²SCAN+rVV10 force constants by finite differences in the DFT code (5 atoms): 96 s on 8 vCPUs (AMD EPYC).", "r²SCAN+rVV10 force constants by finite differences in the DFT code, 2 runs (69 atoms): 3,111 to 4,001 s each on 32 vCPUs (AMD EPYC)."]}